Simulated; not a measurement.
{"formula": "Fe5Ni4", "space_group": "I4/mmm", "property": "shifts of the vibrations at Γ with pressure", "method": {"name": "harmonic modes at Γ, from force constants by displacements in r²SCAN, in cells with 2% less and more volume, with the shape and atoms relaxed, in the same magnetic order", "program": "The DFT code, with our own scripts for the modes and their slopes", "known_error": "In our only test on a metal, Sb, the slope was nearly twice the measured one, while in 14 insulators without moments, half of 62 measured slopes, all under 10 cm⁻¹ per GPa, were met within 0.4."}, "notes": ["A Grüneisen parameter is −d ln ν/d ln V, and a slope is that times the frequency over the bulk modulus, both at zero pressure and 0 K.", "In our tests, two codes' Grüneisen parameters differed by up to 0.15 for lines above 170 cm⁻¹, and mostly by up to 0.4 for those from 90 to 150, and none under 90 was compared. For a line near 90 cm⁻¹ that pressure softens fast, they were −5.9 and −4.4.", "In our tests on 20 non-magnetic metals in r²SCAN, 1.5 times the k-points along each axis changed the highest line's Grüneisen parameter by 3% or less in 18, and by 10 and 14% in the other two.", "The k-points can move a metal's low modes far: in our tests a denser mesh raised one by half in one metal, and made a large imaginary one real in another.", "The remaining notes are on the crystal's structure and ground state.", "r²SCAN puts the magnetic metals Cr, Fe and Co too low in energy beside many of their compounds, so one that has been made can seem unstable, most of all where that element is among its competing phases.", "r²SCAN can give a metal moments that are too large, or that the real one lacks, and can choose the wrong order."], "caution": "Some of these results are doubtful; see the notes after them.", "structure": {"cell": {"a": 7.484, "c": 3.64}, "sites": [["Fe", "2a", 0, 0, 0], ["Fe", "8i", 0.3261, 0, 0], ["Ni", "8h", 0.3322, 0.3322, 0]], "relaxed_in": "r²SCAN", "starting_structure": "a calculated one from the Alexandria database"}, "values": {"highest_mode_slope_cm-1_per_GPa": 2.9, "highest_mode_gruneisen_parameter": 1.87, "least_gruneisen_parameter_of_modes_from_50_cm-1": 1.23, "modes": [{"frequency_cm-1": 135, "symmetry": "A2g", "allowed_in": "neither Raman nor infrared", "gruneisen_parameter": 2.6, "slope_cm-1_per_GPa": 1.9, "kinetic_energy_and_motion": "Ni 82%, Fe 18%"}, {"frequency_cm-1": 161, "symmetry": "Eu", "allowed_in": "infrared", "gruneisen_parameter": 1.3, "slope_cm-1_per_GPa": 1.2, "kinetic_energy_and_motion": "Fe 76%, Ni 24%"}, {"frequency_cm-1": 171, "symmetry": "A2u", "allowed_in": "infrared", "gruneisen_parameter": 2.56, "slope_cm-1_per_GPa": 2.4, "kinetic_energy_and_motion": "Fe 82%, Ni 18%"}, {"frequency_cm-1": 172, "symmetry": "B1u", "allowed_in": "neither Raman nor infrared", "gruneisen_parameter": 2.98, "slope_cm-1_per_GPa": 2.8, "kinetic_energy_and_motion": "Ni 100%"}, {"frequency_cm-1": 176, "symmetry": "A2g", "allowed_in": "neither Raman nor infrared", "gruneisen_parameter": 2.22, "slope_cm-1_per_GPa": 2.1, "kinetic_energy_and_motion": "Fe 82%, Ni 18%"}, {"frequency_cm-1": 184, "symmetry": "B1g", "allowed_in": "Raman", "gruneisen_parameter": 1.93, "slope_cm-1_per_GPa": 1.9, "kinetic_energy_and_motion": "Fe 58%, Ni 42%"}, {"frequency_cm-1": 196, "symmetry": "Eg", "allowed_in": "Raman", "gruneisen_parameter": 1.84, "slope_cm-1_per_GPa": 1.9, "kinetic_energy_and_motion": "Ni 63%, Fe 37%"}, {"frequency_cm-1": 199, "symmetry": "B2g", "allowed_in": "Raman", "gruneisen_parameter": 1.23, "slope_cm-1_per_GPa": 1.3, "kinetic_energy_and_motion": "Ni 82%, Fe 18%"}, {"frequency_cm-1": 202, "symmetry": "Eu", "allowed_in": "infrared", "gruneisen_parameter": 1.99, "slope_cm-1_per_GPa": 2.2, "kinetic_energy_and_motion": "Ni 76%, Fe 24%"}, {"frequency_cm-1": 241, "symmetry": "B1g", "allowed_in": "Raman", "gruneisen_parameter": 2.36, "slope_cm-1_per_GPa": 3.1, "kinetic_energy_and_motion": "Ni 58%, Fe 42%"}, {"frequency_cm-1": 247, "symmetry": "Eu", "allowed_in": "infrared", "gruneisen_parameter": 2.15, "slope_cm-1_per_GPa": 2.9, "kinetic_energy_and_motion": "Fe 53%, Ni 47%"}, {"frequency_cm-1": 248, "symmetry": "A2u", "allowed_in": "infrared", "gruneisen_parameter": 2.56, "slope_cm-1_per_GPa": 3.4, "kinetic_energy_and_motion": "Fe 63%, Ni 37%"}, {"frequency_cm-1": 252, "symmetry": "Eg", "allowed_in": "Raman", "gruneisen_parameter": 2.31, "slope_cm-1_per_GPa": 3.1, "kinetic_energy_and_motion": "Fe 63%, Ni 37%"}, {"frequency_cm-1": 265, "symmetry": "A1g", "allowed_in": "Raman", "gruneisen_parameter": 1.93, "slope_cm-1_per_GPa": 2.8, "kinetic_energy_and_motion": "Fe 71%, Ni 29%"}, {"frequency_cm-1": 268, "symmetry": "A1g", "allowed_in": "Raman", "gruneisen_parameter": 2.15, "slope_cm-1_per_GPa": 3.1, "kinetic_energy_and_motion": "Ni 71%, Fe 29%"}, {"frequency_cm-1": 279, "symmetry": "Eu", "allowed_in": "infrared", "gruneisen_parameter": 1.81, "slope_cm-1_per_GPa": 2.7, "kinetic_energy_and_motion": "Fe 93%"}, {"frequency_cm-1": 282, "symmetry": "B2g", "allowed_in": "Raman", "gruneisen_parameter": 1.91, "slope_cm-1_per_GPa": 2.9, "kinetic_energy_and_motion": "Fe 82%, Ni 18%"}, {"frequency_cm-1": 286, "symmetry": "B2u", "allowed_in": "neither Raman nor infrared", "gruneisen_parameter": 1.87, "slope_cm-1_per_GPa": 2.9, "kinetic_energy_and_motion": "Fe 100%"}], "bulk_modulus_GPa": 186, "percent_change_of_axes_for_1_percent_of_volume": {"a": 0.36, "c": 0.28}}, "ground_state": {"method": "r²SCAN", "program": "dft", "energy_above_hull_meV_per_atom": 43, "magnetic_order": "ferromagnetic"}, "notes_on_the_results": {"notes": ["If it's really a metal, free electrons largely hide the infrared lines.", "A separate calculation of its harmonic spectrum, by frozen waves, found no imaginary mode at its own wavevectors."]}, "run_times": {"this_property": ["r²SCAN relaxation in a fixed cell, 7 runs (9 atoms, 1,029 k-points, spin-polarised): from 17 s (1 step) to 25 s (3 steps) on 16 vCPUs (AMD EPYC), summing to 2.4 min.", "r²SCAN finite-difference Γ-point phonons with their ground state, 3 runs (9 atoms, 1,029 k-points, spin-polarised): 9.1 to 13 min each on 16 vCPUs (Intel Xeon), summing to 35 min.", "Together these used 9.9 vCPU-hours."]}}